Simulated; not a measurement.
{"formula": "EuFe2AsN", "space_group": "Cmcm", "property": "band gap", "method": {"name": "HSE06, without phonons or spin–orbit coupling", "program": "dft", "known_error": "In our tests HSE06 left no gap in two magnets that are measured to have one of about 1 eV or more."}, "notes": ["The calculation keeps the crystal's symmetry, so it could miss a gap that needs orbitals or charges to order, or atoms to pair.", "The remaining notes are on the crystal's structure and ground state.", "r²SCAN can make the volume of a compound of divalent Eu 5% too small.", "r²SCAN can give a metal moments that are too large, or that the real one lacks, and can choose the wrong order."], "caution": "The crystal's structure or ground state is in some doubt; see the notes after the results.", "values": {"band_gap_eV": 0.0}, "structure": {"cell": {"a": 3.691, "b": 11.002, "c": 7.321}, "sites": [["Eu", "4c", 0, 0.4608, 0.25], ["Fe", "8f", 0, 0.1649, 0.0498], ["As", "4c", 0, 0.7335, 0.25], ["N", "4a", 0, 0, 0]], "relaxed_in": "r²SCAN", "starting_structure": "a guess, made by putting other elements into another crystal's structure, and relaxing or resizing it with learned potentials"}, "ground_state": {"method": "r²SCAN", "program": "dft", "energy_above_hull_meV_per_atom": 0, "band_gap_eV": 0.0, "magnetic_order": "antiferromagnetic"}, "notes_on_the_results": {"notes": ["The bands touch, cross or nearly do, so any gap is under 0.05 eV.", "The band edges aren't followed once the gap has closed, so how far the bands overlap or have crossed is unknown.", "The remaining notes are on the crystal's structure and ground state.", "In its magnetic order, a distortion strains the crystal by up to 0.3%, which is averaged out in the structure that is given.", "r²SCAN puts europium's filled 4f states too high, which often closes a gap. In that functional the crystal's electrons nearly fill whole bands, so the real one may well be a semiconductor."]}, "run_times": {"this_property": ["HSE06 single point with band energies, 3 runs (20 atoms, 48 k-points, spin-polarised): from 2.1 min (bands at 5 k-points) to 5.7 min (bands at 9 k-points) on 16 vCPUs, summing to 10 min.", "PBEsol+U single point, 2 runs (20 atoms, 8 k-points, spin-polarised): 11 to 16 s each on 4 vCPUs (Intel Xeon).", "PBEsol+U search for the lowest filling of the orbitals (20 atoms, 8 k-points, spin-polarised, light settings): 3.6 min on 4 vCPUs (Intel Xeon).", "Together these used 3.0 vCPU-hours."]}}